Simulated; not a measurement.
{"formula": "Fe12O13", "space_group": "P1", "property": "orbital make-up of the electronic states", "method": {"name": "r²SCAN+U (U = 2.5 eV on Fe), with Löwdin's projections of the states", "program": "our DFT code", "known_error": "In our tests on eleven compounds of Cr to Ni, VASP's U, which acts on other orbitals than our DFT code's, gave the d states 1 to 9 points more of the valence edge, in one made the lowest empty state another band's, and moved the d states' centre up by up to 0.4 eV and the anion's p down by up to 0.6 in the five where those were compared, while another choice of orbitals often changes a share by 10 to 60% of itself."}, "notes": ["Our DFT code projects the states on free atoms' orbitals, made orthogonal by Löwdin's method, and our own script averages over energy, so counts and shares are approximate.", "A shell's centre is the mean energy of the middle 80% of its filled states, over all its element's atoms, and its marks are the means around their 10% and 90% points. Its count includes its share of the bonds, so a formally empty shell has one too.", "What a shell has below the lowest energy that is counted, as in the 2s bands of N, O and F, is left out, so its count can be short.", "Energies are from the valence-band top, and states are counted down to −12 eV. A shell may have gaps between its marks, so its centre is a mean and needn't be a level. Weight in a distant band can pull a mark far out, and the centre too.", "The U lowers the filled states of the shell that it acts on and raises the empty ones, so these figures depend on its size.", "The shares of the highest filled and the lowest empty state are means over any states that are degenerate with them. Those within 0.3 eV can differ, since a flatter band nearby can outweigh that state.", "The rest of the states lies in shells that aren't named, such as most elements' outer s, or in no orbital, as between the atoms. Most metals' empty p shells aren't projected on, so their neighbours' counts and shares take in part of that weight.", "The remaining notes are on the crystal's structure and ground state.", "In our tests on oxides, the gap in r²SCAN with a U missed measured ones by 0.5 eV on average, and was about as often too wide as too narrow.", "r²SCAN+U can choose the wrong magnetic order, or give one to a crystal that really has none.", "With a U, an order of the d orbitals can distort a crystal far more than it really does."], "caution": "The crystal's structure or ground state is in some doubt; see the notes after the results.", "structure": {"cell": {"a": 6.776, "b": 6.827, "c": 6.834, "alpha": 107.2, "beta": 107.36, "gamma": 107.53}, "sites": [["Fe", "1a", 0, 0, 0], ["Fe", "1a", 0.0563, 0.6989, 0.2252], ["Fe", "1a", 0.1455, 0.3839, 0.4502], ["Fe", "1a", 0.2279, 0.0791, 0.6751], ["Fe", "1a", 0.3179, 0.7745, 0.9189], ["Fe", "1a", 0.3955, 0.4783, 0.1472], ["Fe", "1a", 0.4749, 0.164, 0.3726], ["Fe", "1a", 0.5412, 0.8455, 0.5858], ["Fe", "1a", 0.6141, 0.5452, 0.8328], ["Fe", "1a", 0.6907, 0.2227, 0.0649], ["Fe", "1a", 0.847, 0.6369, 0.5278], ["Fe", "1a", 0.9263, 0.3083, 0.7537], ["O", "1a", 0.0454, 0.3387, 0.0867], ["O", "1a", 0.1361, 0.0648, 0.3274], ["O", "1a", 0.1979, 0.7221, 0.5755], ["O", "1a", 0.2834, 0.4331, 0.801], ["O", "1a", 0.343, 0.1141, 0.0407], ["O", "1a", 0.3943, 0.8178, 0.2581], ["O", "1a", 0.4953, 0.4923, 0.4793], ["O", "1a", 0.5582, 0.188, 0.6964], ["O", "1a", 0.6636, 0.9051, 0.9264], ["O", "1a", 0.725, 0.5464, 0.1689], ["O", "1a", 0.8016, 0.2975, 0.4363], ["O", "1a", 0.9145, 0.9682, 0.674], ["O", "1a", 0.9534, 0.671, 0.8847]], "relaxed_in": "r²SCAN+U (U = 2.5 eV on Fe)", "starting_structure": "a calculated one from the Materials Project"}, "values": {"filled_shells": {"Fe 3d": {"electrons_per_atom": 6.1, "centre_eV": -3.96, "lower_mark_eV": -7.3, "upper_mark_eV": -0.7}, "O 2p": {"electrons_per_atom": 5.2, "centre_eV": -4.26, "lower_mark_eV": -6.7, "upper_mark_eV": -1.6}}, "shares_within_0.3_eV_of_the_valence_band_top_percent": {"Fe 3d": 87, "O 2p": 11, "the rest": 1}, "shares_within_0.3_eV_of_the_conduction_band_bottom_percent": {"Fe 3d": 91, "O 2p": 7, "the rest": 2}, "shares_of_the_highest_filled_state_percent": {"Fe 3d": 87, "O 2p": 12, "the rest": 1}, "shares_of_the_lowest_empty_state_percent": {"Fe 3d": 92, "O 2p": 6, "the rest": 2}}, "ground_state": {"method": "r²SCAN+U", "program": "our DFT code", "energy_above_hull_meV_per_atom": 31, "magnetic_order": "antiferromagnetic"}, "notes_on_the_results": {"notes": ["The remaining notes are on the crystal's structure and ground state.", "The crystal's relaxation began in space group R-3 with 25 atoms in the primitive cell, and didn't keep that symmetry.", "The lowest calculated mixture of competing phases rests on the fitted energy of Fe, with which that metal's compounds are usually off by 0.1 eV for each of its atoms, and seldom by over 0.3. Alloys and other metal-rich compounds of Fe are left out in r²SCAN+U, and one of them might lower the mixture.", "The electrons with a U may settle in several states, and this is the lowest that a search found in this cell."]}, "run_times": {"this_property": ["Our DFT code, r²SCAN+U single point with density of states (50 atoms, 3×3×3 k-mesh, 7×7×7 k-mesh for the density of states, spin-polarised): 14 min on 16 vCPUs (AMD EPYC)."]}}